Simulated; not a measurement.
{"formula": "Ni2Be4Si", "space_group": "P6_3mc", "property": "plasma frequency and Fermi velocity", "method": {"name": "r²SCAN", "program": "The DFT code and BoltzTraP2 26.3.1", "known_error": "In our tests on 28 metals, its plasma frequencies missed the measured ones by 13% in the median and were mostly too high, most of all in the magnets Fe and FeSn, at 1.7 and 2.6 times the measured."}, "notes": ["BoltzTraP2 interpolated the bands from 2208 irreducible k-points. The sums over the Fermi surface are at 300 K, without spin–orbit coupling. The plasma frequency is Drude's, unscreened. All electrons are taken to have one mean free path λ, which isn't calculated. Correlations that make electrons heavier are left out."], "structure": {"cell": {"a": 4.097, "c": 8.459}, "sites": [["Ni", "2a", 0, 0, 0], ["Ni", "2b", "1/3", "2/3", 0.1357], ["Be", "2a", 0, 0, 0.2491], ["Be", "6c", 0.4999, 0.5001, 0.8785], ["Si", "2b", "1/3", "2/3", 0.6247]], "relaxed_in": "r²SCAN", "starting_structure": "a calculated one from the Alexandria database"}, "values": {"plasma_frequency_eV": 2.46, "rms_fermi_velocity_1e5_m_per_s": 4.7, "resistivity_times_mean_free_path_1e-16_ohm_m2": 43.1, "lowest_plasma_frequency_eV": 2.43, "highest_plasma_frequency_eV": 2.48, "resistivity_times_mean_free_path_along_best_axis_1e-16_ohm_m2": 41.2, "resistivity_times_mean_free_path_along_worst_axis_1e-16_ohm_m2": 44.1}, "ground_state": {"method": "r²SCAN", "program": "dft", "energy_above_hull_meV_per_atom": 3, "magnetic_order": "none"}, "notes_on_the_results": {"notes": ["The plasma frequency is 2.48 eV in the ab plane and 2.43 along c, with a root mean square of 2.46. On their own k-mesh, these sums have 0.092 states per eV and atom at the Fermi level.", "The resistivity times λ is 44.1 × 10⁻¹⁶ Ω m² in the ab plane and 41.2 along c, with a harmonic mean of 43.1."]}, "run_times": {"this_property": ["r²SCAN single point with band energies (14 atoms, 500 k-points, bands at 64 k-points): 24 s on 4 vCPUs (Intel Xeon).", "r²SCAN single point with band energies, 9 runs (14 atoms, 500 k-points): from 11 s (bands at 150 k-points) to 42 s (bands at 1,104 k-points) on 16 vCPUs (Intel Xeon), summing to 4.0 min.", "BoltzTraP2, band interpolation and Boltzmann transport, 5 runs (14 atoms, 5 bands): from 3 s (64 irreducible k-points) to 57 s (2,208 irreducible k-points) on 4 vCPUs (AMD EPYC), summing to 80 s.", "Together these used 71 vCPU-minutes."]}}